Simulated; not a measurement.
{"formula": "CsSc(SeO3)2", "space_group": "Pnma", "property": "the band gap in LAK, TASK, mTASK or HLE17, semilocal stand-ins for a hybrid", "method": {"name": "a meta-GGA made for gaps, starting from the crystal as relaxed in r²SCAN", "program": "VASP 6.6.1", "settings": {"functional": "HLE17"}, "run_in": "HLE17", "in_general": "Each meta-GGA is self-consistent on the ground state's structure and magnetic order, without spin–orbit coupling. Against measured gaps, our mean signed errors for s–p semiconductors and for insulators over 4.5 eV were: TASK +0.1 and −0.5 eV, mTASK +0.4 and +0.5, LAK −0.2 and −2.4, HLE17 −0.3 and −1.7, and r²SCAN −0.6 and −2.5. All were low for oxides with empty d shells, and TASK averaged −0.7 in oxides and fluorides. VASP gives the levels, and our own scripts find the band edges. Any check in GPAW calls Libxc through a wrapper of our own for LAK and HLE17, and makes some of its PAW files afresh.", "caveats": ["HLE17's authors scaled its exchange and correlation empirically, partly to match semiconductors' measured band gaps, and this crystal may have been among those used."]}, "structure": {"cell": {"a": 17.629, "b": 5.629, "c": 7.015}, "sites": [["Cs", "4c", 0.1064, 0.25, 0.1299], ["Sc", "4c", 0.3705, 0.25, 0.1465], ["Se", "4c", 0.0314, 0.25, 0.6091], ["Se", "4c", 0.2505, 0.25, 0.5844], ["O", "4c", 0.315, 0.25, 0.405], ["O", "4c", 0.4348, 0.25, 0.8848], ["O", "8d", 0.0524, 0.0139, 0.7518], ["O", "8d", 0.1953, 0.0164, 0.5209]], "relaxed_in": "r²SCAN", "starting_structure": "a measured one from the Crystallography Open Database"}, "values": {"band_gap_in_HLE17_in_eV": 4.56, "excess_of_the_least_direct_gap_over_the_band_gap_in_HLE17_in_eV": 0.03}, "notes_on_the_results": {"notes": ["Band gap in HLE17, by VASP, on the structure that r²SCAN gave: 4.56 eV, indirect, from a point near k = (0, 0.28, 0.3) to Γ. The least direct gap is 4.59 eV, at Γ. Here k is in the reciprocal axes of the conventional cell.", "Band gap in r²SCAN itself, by our DFT code in the ground state: 4.76 eV, indirect, from a point near k = (0, 0.25, 0.27) to the zone-boundary point k = (0, 0.5, 0.5)."]}, "run_times": {"this_calculation": ["VASP, HLE17 ground state and band-edge search (40 atoms, 16 k-points): 40 min on 16 vCPUs (Intel Xeon)."]}}